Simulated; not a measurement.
{"material": "Pt(111) on HfO₂(101) (tetragonal zirconia structure)", "family": "metal films on oxides and halides", "design": {"metal": "Pt(111)", "substrate": "t-HfO2(101)"}, "interface": "Pt(111) on HfO₂(101) (tetragonal zirconia structure)", "metal_structure": "fcc", "model": "A clean film on a clean face, at 0 K. It is strained to a common cell with at least six of its atoms to a layer, and never to a smaller one or a multiple of that, even where the two lattices match, so it usually meets the face at many different sites. The work of adhesion is the work to part them, or twice the metal's surface energy if that is less. The contact angle follows from it by the Young–Dupré equation.", "method": "r²SCAN+rVV10 with PAW at 450 eV, in the DFT code. The learned potential PET-MAD searched for the face's reconstruction and the film's placing, and DFT relaxed the lowest that it found, with the ceramic's lower half held and the film's outer layers rigid. There is no dipole correction. Each material's crystal and surface energy, and an insulator's band edges, were calculated once beforehand, and aren't among this design's timed runs.", "check_against_measurements": {"summary": "The work of adhesion was compared with published wetting, mostly read at second hand (Harding 1970, Ogino 1973, Li 1992, Gladkikh 2015, and others). Nearly all is of liquid drops, whose works were divided by 0.78, the median ratio of the liquids' measured tensions to the calculated surface energies. On 46 pairs, changes were 0.73 J/m² off, against 0.84 for predicting none, but changes of substrate alone were no better than predicting none, and Fe, Co and Ni on silica came out about 1 J/m² too low. So the least change is supported only for a change of metal. A single contact angle, fitted to all pairs, does better, at 0.60. Pairs that reacted in the laboratory were left out, though some are allowed here, such as Ti on MgO. The angle was not scored, and the height and the barrier are unchecked. Three pairs that were found later, on Y₂O₃ and BaTiO₃, were missed by 0.4 to 0.6 J/m², and leave those figures nearly as they are. Only 16 of the listed crystals were compared, so the rest are unchecked, as are films of Sb, Bi and compounds.", "properties": {"work of adhesion": {"bar": "missed, with an error in a change of 0.73 J/m² where at most 0.45 was allowed, and 73% of signs right where 80% were needed", "least_change_taken_as_resolved": "0.8 J/m²"}}, "failed": {"a work of adhesion's change between two substrates": "an error in a change of 0.68 J/m², against a bar of 0.45 and 0.60 for predicting no change"}}, "work_of_adhesion_J_per_m2": 1.3, "work_to_part_J_per_m2": 1.3, "work_to_part_before_sides_relax_J_per_m2": 1.71, "work_to_part_by_PET_MAD_J_per_m2": 0.81, "contact_angle_degrees": 112, "metal_surface_energy_J_per_m2": 2.1, "ceramic_surface_energy_mean_of_both_faces_J_per_m2": 1.57, "first_layer_above_highest_ceramic_atom_angstrom": 2.05, "first_layer_to_nearest_ceramic_atom": {"Pt–O": {"least_angstrom": 2.11, "mean_angstrom": 2.69}, "Pt–Hf": {"least_angstrom": 2.7, "mean_angstrom": 3.22}}, "area_angstrom2": 44.9, "film_principal_strains": [-0.0118, -0.0282], "angle_as_laid_between_film_shortest_in_plane_bond_and_face_shortest_repeat_degrees": 19.4, "k_mesh": [4, 4, 1], "electron_barrier_with_HSE06_edges_eV": 3.25, "ceramic_HSE06_gap_on_its_mesh_eV": 6.36, "barrier_range_over_the_middle_atoms_eV": 0.84, "barrier_definition": "The bulk's HSE06 conduction edge, lined up on the electrostatic potential at the slab's middle atoms, less the slab's r²SCAN+rVV10 Fermi level. The range is the span of those atoms' line-ups. That span is between single sites of a thin, relaxed slab, and isn't the mean's error. In 101 test designs the innermost atoms alone moved the mean by at most about 0.25 eV.", "bulk_HSE06_and_r2SCAN_edges_seconds_on_16_CPUs": 11, "structure_relaxed_by_PET_MAD": {"cell_angstrom": [[0.0, -7.137, 0.0], [6.285, -3.569, 0.0], [0.0, 0.0, 27.796]], "elements": ["O", "O", "O", "O", "Hf", "Hf", "Hf", "Hf", "O", "O", "O", "O", "O", "O", "O", "O", "Hf", "Hf", "Hf", "Hf", "O", "O", "O", "O", "O", "O", "O", "O", "Hf", "Hf", "Hf", "Hf", "O", "O", "O", "O", "Pt", "Pt", "Pt", "Pt", "Pt", "Pt", "Pt", "Pt", "Pt", "Pt", "Pt", "Pt", "Pt", "Pt", "Pt", "Pt", "Pt", "Pt", "Pt", "Pt", "Pt", "Pt", "Pt", "Pt", "Pt", "Pt", "Pt", "Pt"], "positions_angstrom": [[5.249, -5.54, 5.5], [5.249, -9.108, 5.5], [1.784, -7.182, 5.749], [1.784, -3.613, 5.749], [4.037, -7.074, 6.448], [4.037, -3.506, 6.448], [0.816, -5.418, 6.359], [0.816, -1.849, 6.359], [3.204, -5.347, 7.045], [3.204, -8.916, 7.045], [5.906, -7.262, 7.266], [5.906, -3.693, 7.266], [1.049, -5.47, 8.417], [1.049, -1.901, 8.417], [3.782, -7.137, 8.719], [3.782, -3.569, 8.719], [6.078, -7.137, 9.303], [6.078, -3.569, 9.303], [2.936, -5.353, 9.303], [2.936, -1.784, 9.303], [5.244, -5.382, 10.029], [5.186, -8.933, 9.706], [1.65, -7.262, 10.203], [1.675, -3.58, 10.203], [3.047, -5.41, 11.334], [3.191, -1.754, 11.463], [5.806, -7.31, 11.692], [5.733, -3.485, 11.668], [1.874, -7.202, 12.222], [1.768, -3.645, 12.23], [4.991, -5.399, 12.206], [4.934, -8.979, 12.532], [1.019, -5.458, 13.001], [0.869, -1.825, 12.62], [3.753, -6.945, 13.18], [3.618, -3.725, 13.164], [3.089, -10.981, 15.213], [3.957, -13.557, 15.226], [4.871, -8.956, 15.281], [0.366, -10.472, 15.317], [5.777, -11.524, 15.266], [1.214, -5.872, 15.194], [2.154, -8.445, 15.357], [1.975, -11.794, 17.567], [2.862, -7.22, 17.688], [3.745, -9.793, 17.687], [5.554, -14.887, 17.716], [4.631, -12.361, 17.611], [6.468, -10.264, 17.637], [1.047, -9.253, 17.716], [0.772, -5.444, 20.029], [1.67, -7.993, 20.029], [2.568, -10.542, 20.029], [4.364, -8.503, 20.029], [3.466, -13.091, 20.029], [5.262, -11.052, 20.029], [6.16, -13.601, 20.029], [3.765, -11.561, 22.296], [4.663, -14.11, 22.296], [5.561, -9.522, 22.296], [1.072, -11.052, 22.296], [6.459, -12.071, 22.296], [1.97, -6.463, 22.296], [2.868, -9.012, 22.296]]}, "structure_relaxed_by_DFT": {"cell_angstrom": [[0.0, -7.137, 0.0], [6.285, -3.569, 0.0], [0.0, 0.0, 27.796]], "elements": ["O", "O", "O", "O", "Hf", "Hf", "Hf", "Hf", "O", "O", "O", "O", "O", "O", "O", "O", "Hf", "Hf", "Hf", "Hf", "O", "O", "O", "O", "O", "O", "O", "O", "Hf", "Hf", "Hf", "Hf", "O", "O", "O", "O", "Pt", "Pt", "Pt", "Pt", "Pt", "Pt", "Pt", "Pt", "Pt", "Pt", "Pt", "Pt", "Pt", "Pt", "Pt", "Pt", "Pt", "Pt", "Pt", "Pt", "Pt", "Pt", "Pt", "Pt", "Pt", "Pt", "Pt", "Pt"], "positions_angstrom": [[5.249, -5.54, 5.5], [5.249, -9.108, 5.5], [1.784, -7.182, 5.749], [1.784, -3.613, 5.749], [4.037, -7.074, 6.448], [4.037, -3.506, 6.448], [0.816, -5.418, 6.359], [0.816, -1.849, 6.359], [3.204, -5.347, 7.045], [3.204, -8.916, 7.045], [5.906, -7.262, 7.266], [5.906, -3.693, 7.266], [1.049, -5.47, 8.417], [1.049, -1.901, 8.417], [3.782, -7.137, 8.719], [3.782, -3.569, 8.719], [6.078, -7.137, 9.303], [6.078, -3.569, 9.303], [2.936, -5.353, 9.303], [2.936, -1.784, 9.303], [5.238, -5.381, 9.993], [5.182, -8.933, 9.703], [1.656, -7.254, 10.196], [1.682, -3.592, 10.193], [3.063, -5.42, 11.322], [3.192, -1.765, 11.456], [5.808, -7.3, 11.656], [5.724, -3.495, 11.632], [1.898, -7.21, 12.213], [1.776, -3.647, 12.215], [4.993, -5.388, 12.188], [4.964, -8.974, 12.502], [1.009, -5.467, 12.924], [0.875, -1.822, 12.578], [3.781, -6.944, 13.15], [3.624, -3.757, 13.133], [3.147, -11.017, 15.191], [4.006, -13.599, 15.192], [4.928, -9.001, 15.199], [0.413, -10.516, 15.225], [5.836, -11.563, 15.191], [1.262, -5.92, 15.17], [2.204, -8.499, 15.27], [1.996, -11.819, 17.526], [2.882, -7.245, 17.603], [3.782, -9.809, 17.611], [5.576, -14.906, 17.621], [4.663, -12.375, 17.539], [6.491, -10.299, 17.588], [1.072, -9.29, 17.627], [0.751, -5.427, 19.93], [1.649, -7.976, 19.93], [2.547, -10.525, 19.93], [4.343, -8.486, 19.93], [3.445, -13.074, 19.93], [5.241, -11.035, 19.93], [6.139, -13.584, 19.93], [3.744, -11.545, 22.197], [4.642, -14.094, 22.197], [5.54, -9.506, 22.197], [1.051, -11.035, 22.197], [6.438, -12.055, 22.197], [1.948, -6.447, 22.197], [2.846, -8.996, 22.197]]}, "run_times": ["search of a film's placings with PET-MAD (64 atoms): 61 s on 16 vCPUs (AMD EPYC).", "r²SCAN+rVV10 relaxation of a slab, 5 runs (28 to 64 atoms): 33 to 287 s each on 16 vCPUs (AMD EPYC).", "r²SCAN+rVV10 levels of a slab (64 atoms): 53 s on 16 vCPUs (AMD EPYC)."]}